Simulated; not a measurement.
{"property": "adsorption energy", "adsorbate": "AlMe2(OiPr)", "adsorbate_name": "isopropoxodimethylaluminium", "adsorbate_formula": "C5H13AlO", "surface": "bare C54-TiSi₂(001)", "series": ["Adsorption of compounds of Al on bare C54-TiSi₂(001), changing the ligands", "Adsorption of AlMe2(OiPr) on bare silicides and aluminides, changing the compound"], "definition": "The energy of the slab with one adsorbate, less those of the relaxed clean slab and the free adsorbate, so that a negative one means binding. It has no zero-point, thermal or spin–orbit term.", "method": "Plane-wave PAW DFT, with a dipole correction and Gaussian smearing of 0.2 eV, extrapolated to none. r²SCAN+rVV10 relaxed the slabs at a cutoff of 570 eV with a shifted 2×2 mesh, and their energies are single points with a Γ-centred 3×3 mesh. rev-vdW-DF2, vdW-DF2 and optB88-vdW each relaxed the lowest structure and its references again, with no search of its own (so a looser form may be lower in it) and with the slab scaled to its own lattice, at 510 eV (570 for vdW-DF2 and optB88-vdW). The free adsorbate is in a box, at Γ with 0.01 eV of smearing, relaxed from a conformer that the learned potential OrbMol chose. The DFT code's cutoffs are the middle of a smooth edge, and its single points have its search for lower electronic states. The slab's runs have no spin.", "slab": "The slab was cut from the bulk crystal, with 4 atomic layers. The lowest 2 are held at the bulk's places. Its cell has 32 Ti and 64 Si, and one adsorbate on one side, which is 0.64 per nm².", "search": "The learned potential PET-MAD with D3 and another learned potential proposed poses from 240 starts and 48 further moves. DFT took a few steps in 10 trials, and went on to relax 4. The search was for the whole molecule, and didn't look for its reactions, whose products may lie much lower. Starts were put in contact, so a barrier may lie between the gas and a structure here.", "known_errors": "This sort of face wasn't checked against measurements. On others r²SCAN+rVV10 mostly bound small adsorbates too strongly, with mean errors of 23% for atoms, radicals and CO on bare metals, 31% for other molecules there and 41% on bare conducting compounds. Against the RPA on its own structures, on Cu, Ru, Mo and TiN, r²SCAN+rVV10 bound molecules more strongly by 0.42 eV on average (44%, in 38 cases), and atoms and radicals by 0.45 eV (12%, in 17). rev-vdW-DF2 did so by 21% and 13%. In 70 random cases, two searches that were at least as thorough as this one differed by over 0.05 eV in five (by up to 1.2 eV, or about 50%), and in a sixth only one of them found a minimum with the molecule whole. So a lower structure is missed in a few per cent or more. In 25 cases, 1.3 to 2 times the area moved the energy by 0.02 eV on average (1%), and 0.19 at most. On ten metallic faces two more held layers moved CO's and O's energies by 0.06 eV on average (2%), and by 0.13 at most.", "notes": ["This four-layer slab takes a slight (2×1) distortion, which is calculated and not a measured one.", "The energies count from a single molecule, but its vapour can be largely dimers or larger clusters, from which it would bind less strongly.", "The energies here count from a higher, metastable form."], "adsorption_energy_eV": {"r²SCAN+rVV10": -2.68, "rev-vdW-DF2": -2.41, "vdW-DF2": null, "optB88-vdW": null}, "why_null": {"vdW-DF2": "The slab doesn't keep its form in that functional, where atoms of the clean one moved by up to 1.0 Å.", "optB88-vdW": "The slab doesn't keep its form in that functional, where atoms of the clean one moved by up to 1.2 Å."}, "agreement": "The 2 functionals agree on the sign. They span 0.27 eV, or 10% of r²SCAN+rVV10's value.", "in_r²SCAN+rVV10": {"geometry": {"about": "A bond here is a distance within 0.4 Å of the sum of two covalent radii, or 0.3 Å with H.", "binding": "Its O is bonded to 1 Ti of the surface; 2 of its C are each bonded to 1 Ti of the surface; its Al is bonded to 1 Si and 2 Ti of the surface; 2 of its H are each bonded to 1 Ti of the surface. Within the slab 2 Si–Si and 2 Si–Ti bonds opened and 1 Si–Ti and 1 Si–Si bonds formed.", "bonds_to_the_surface": {"adsorbate O (which had bonds to 1 C and 1 Al) to surface Ti": {"ang": [2.08], "bond_index_ICOBI": [0.42]}, "adsorbate C (which had bonds to 1 Al and 3 H) to surface Ti": {"ang": [2.4, 2.65], "bond_index_ICOBI": [0.27, 0.16]}, "adsorbate Al (which had bonds to 2 C and 1 O) to surface Ti": {"ang": [2.92, 3.01], "bond_index_ICOBI": [0.13, 0.12]}, "adsorbate H (which had bonds to 1 C) to surface Ti": {"ang": [2.09, 2.15], "bond_index_ICOBI": [0.06, 0.05]}, "adsorbate Al (which had bonds to 2 C and 1 O) to surface Si": {"ang": [2.6], "bond_index_ICOBI": [0.4]}}, "height_of_its_lowest_Al_over_the_outermost_Si_and_Ti_ang": 1.43, "its_most_changed_bonds_free_and_adsorbed_ang": {"Al–O": [[1.698, 1.885]], "Al–C": [[1.949, 2.088], [1.94, 2.051]], "C–O": [[1.416, 1.45]]}, "largest_move_in_the_slab_but_for_H_ang": {"Si": 1.44}, "shortest_distance_to_its_periodic_images_ang": 7.04}, "parts_of_the_energy_eV": {"straining_the_slab": 0.67, "straining_the_adsorbate": 2.12, "joining_the_two_in_those_shapes": -5.47}, "rVV10's_term_within_the_whole_eV": -0.63, "bader_charges_e": {"net_on_the_adsorbate's_atoms": -0.1, "at_its_closest_bonds_before_and_after": {"adsorbate O (which had bonds to 1 C and 1 Al)": [-1.43, -1.36], "adsorbate H (which had bonds to 1 C)": [-0.01, -0.04], "adsorbate Al (which had bonds to 2 C and 1 O)": [2.4, 2.27], "surface Si": [-0.66, -1.0]}}, "dipole_of_the_free_adsorbate_debye": 0.88, "work_function_clean_and_covered_eV": [3.84, 3.48], "d_band_centre_of_the_clean_site_from_the_fermi_level_eV": {"Ti": 0.96}, "other_relaxed_structures": [{"binding": "Its O is bonded to 1 Ti of the surface; its Al is bonded to 1 Si of the surface; 1 of its C is bonded to 1 Ti of the surface. Within the slab 1 Si–Si and 3 Si–Ti bonds opened and 1 Si–Ti and 1 Si–Si bonds formed.", "closest_bonds": ["adsorbate O (which had bonds to 1 C and 1 Al) to surface Ti, 2.04 Å", "adsorbate Al (which had bonds to 2 C and 1 O) to surface Si, 2.49 Å"], "energy_from_the_same_zero_eV": -2.63}], "structure": {"about": "In Å, from the slab's nearest atom, with z along the outward normal.", "cell_ang": [[12.547, 0.0, 0.0], [-1.763, 12.492, 0.0], [0.0, 0.0, 30.0]], "adsorbate": ["Al 2.93 -0.55 1.27", "C 3.51 -2.15 2.41", "H 3.78 -3.18 2.12", "H 2.71 -2.33 3.14", "H 4.40 -1.80 2.95", "C 3.82 1.10 2.19", "H 4.19 0.52 3.05", "H 3.05 1.78 2.56", "H 4.72 1.73 1.99", "C -0.14 -1.19 3.52", "C 0.76 -0.04 3.12", "C 0.09 1.31 3.35", "O 1.14 -0.17 1.73", "H -0.38 -1.13 4.59", "H 0.34 -2.15 3.32", "H -1.07 -1.16 2.95", "H 1.68 -0.08 3.71", "H 0.74 2.13 3.02", "H -0.84 1.37 2.79", "H -0.13 1.44 4.41"], "nearest_atoms_of_the_slab": ["Ti 0.00 0.00 0.00", "Ti 4.47 1.54 -0.08", "Ti 3.66 -3.17 -0.03", "Si 1.73 -1.70 -0.73", "Si 5.20 -0.93 -0.27", "Si 1.79 2.19 -0.31", "Si 6.26 3.48 -0.15", "Si -0.82 2.44 -0.21", "Si 0.96 -3.57 0.53", "Si -1.83 -2.03 -0.11", "Si 7.16 0.97 -0.21", "Si 3.61 4.16 -0.17", "Si 6.33 -3.92 -0.18", "Si 4.58 -5.95 -0.08", "Si 2.12 -5.44 -0.19", "Si -2.76 0.34 -0.15", "Ti 2.22 0.68 -2.27", "Si 0.23 -1.23 -2.40"]}}, "as_the_other_functionals_relaxed_it": {"rev-vdW-DF2": {"lattice_longer_by_percent": 0.6, "bond_from_its_O_to_Ti_ang": 2.09}}, "orbital_levels_from_the_vacuum_eV": {"about": "An empty level within 1.2 eV of the vacuum is left out.", "r²SCAN+rVV10": {"free_adsorbate": {"highest_filled": -6.43}}}, "runs_below": "They are those on the slab with its adsorbate, and any that ran out of memory. The references' had like inputs, and are left out with their warnings. The first steps were stopped after six on purpose, which the DFT code can call a failure.", "run_times": ["run in the DFT code that needed more memory: 39 s on 8 vCPUs (AMD EPYC).", "relaxations with a learned potential, and not DFT (116 atoms): 25 s on one shared H100.", "search for poses with the learned potential PET-MAD-S 1.6.0 and D3 (116 atoms): 842 s on 16 vCPUs (Intel Xeon).", "r²SCAN+rVV10 first steps from several poses in the DFT code, 3 runs (116 atoms): 1,014 to 2,306 s each on 8 vCPUs (AMD EPYC, Intel Xeon).", "r²SCAN+rVV10 relaxation, 4 runs (116 atoms): 389 to 970 s each on 8 vCPUs (AMD EPYC, Intel Xeon).", "r²SCAN+rVV10 single point, 2 runs (116 atoms): 529 to 848 s each on 16 vCPUs (Intel Xeon).", "rev-vdW-DF2 relaxation (116 atoms): 994 s on 8 vCPUs (Intel Xeon).", "rev-vdW-DF2 single point (116 atoms): 279 s on 16 vCPUs (Intel Xeon).", "vdW-DF2 relaxation (116 atoms): 2,988 s on 8 vCPUs (Intel Xeon).", "vdW-DF2 single point (116 atoms): 106 s on 16 vCPUs (AMD EPYC).", "optB88-vdW relaxation (116 atoms): 1,169 s on 8 vCPUs (Intel Xeon).", "optB88-vdW single point (116 atoms): 270 s on 16 vCPUs (Intel Xeon)."]}